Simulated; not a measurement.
{"material": "amorphous SiO₂/largely crystalline HfO₂ with an oxide layer of 50% Ta and 50% Tl", "family": "dipole layers between amorphous silica and largely crystalline hafnia", "design": {"dopant": "Tl", "codopant": "Ta", "share": 50}, "added_cations_1e14_per_cm2": {"Ta": 3.63, "Tl": 3.63}, "method": "Learned potentials made this structure. NEP89 quenched the two films, and PET-MAD relaxed them, and then, with every mass set to 25 u, melted the middle of the stack at 5000 K, held it at 3200 K for 4.5 ps, cooled it to 1400 K in 9 ps and then to 100 K, and relaxed it. r²SCAN at 500 eV (PAW, Γ point, dipole correction) then relaxed it for up to 12 steps, towards 0.12 eV/Å. Atoms tagged 0 stayed where the potentials put them, and those tagged 2 moved as one body. The undoped stacks' and crystalline oxides' values were calculated beforehand in the DFT code, with the same PAW files. A threshold shift is the vacuum step of a blank, which is the same stack with a layer of HfO₂, less this stack's.", "check_against_measurements": "This method missed its check: for six elements, differences between mean shifts were 0.32 V off, where 0.25 was allowed and predicting no change gives 0.44. That supports a large change's direction, and not its size. The other quantities are unchecked. No measured shift was compared for Tl.", "limits": "There is no silicon channel, gate metal or fixed charge, and the layer was put at the interface by hand. The potentials have no explicit long-range electrostatics. PET-MAD's energies favour large dipoles more than r²SCAN's do, so it probably exaggerates differences between layers. The slab's free faces can set its gap. The melt's height is fixed by an assumed volume for each oxide, which the added thickness mostly repeats.", "note": "This is one small glass. Its step scatters from glass to glass by 0.6 to 1.2 V, depending on the layer, so only the mean of many is a prediction. A state's shares are as the DFT code divides it among the atoms, and another division would give other shares.", "zero_of_the_shifts": "The blank only adds HfO₂ to HfO₂, which should shift nothing, yet its vacuum step lies 0.26 ± 0.05 V from that of the stack with no layer, for an unknown cause. So the zero of these shifts is unsure by about that much, and those from the blank were mostly more negative than the measured ones.", "threshold_shift_of_all_cells_V": {"mean": -0.627, "standard_error": 0.073, "cells": 128, "mean_from_the_stack_with_no_layer": -0.362}, "r2SCAN": {"vacuum_step_hafnia_less_silica_eV": 0.032, "slab_gap_eV": 3.593, "highest_filled_state_shares": {"Si": 0.04, "O": 0.62, "Hf": 0.0, "Ta": 0.0, "Tl": 0.34}, "lowest_empty_state_shares": {"Si": 0.01, "O": 0.34, "Hf": 0.06, "Ta": 0.58, "Tl": 0.02}, "threshold_shift_V": -1.873, "largest_force_left_eV_per_angstrom": 0.195, "dopants": {"Ta": {"effective_coordination_number": 4.58, "oxygen_bond_angstrom": 1.931, "share_of_its_oxygens_on_Si": 0.33, "share_of_its_oxygens_on_Hf": 0.61}, "Tl": {"effective_coordination_number": 3.28, "oxygen_bond_angstrom": 2.599, "share_of_its_oxygens_on_Si": 0.53, "share_of_its_oxygens_on_Hf": 0.41}}, "Si_O_Si_bridges": 44, "oxygens_on_one_Si": 8, "O_O_bonds": 0}, "structure_from_the_learned_potentials": {"cell_angstrom": [10.5, 10.5, 30.0], "elements": "Si O O O O Si Si O O O Si O Si O O Si Si O Si Si O O O O O O O Si O O Si O O O O O O O Si O Si Si O O Si O Si O O O O Si O O O O Si O O O Si O O Si O O Si O O Si Si Si O O O O Hf O O Hf Hf O O O O O Hf O O O O O Hf O O O Hf O O O O O O Hf O O Hf Hf Hf O O O O O Hf O O Hf Hf Hf O O Hf O O Hf O O O O Hf Hf O O Hf O Hf O Hf Hf O Hf Hf O Ta Tl Tl O O O Ta O O O O Ta O O Tl Tl O Ta O O", "tags": "11111010010010001101010101001101001111001001101010010010000111100101101111211121121112111212112221221111212212122111111222222121212211222212222211111111111111111111", "positions_angstrom": [[8.441, 2.45, 13.934], [5.986, 10.06, 12.341], [2.115, 8.427, 11.434], [7.238, 8.371, 15.043], [8.778, 3.264, 10.919], [1.683, 9.349, 6.139], [9.12, 6.924, 9.869], [3.358, 4.165, 8.734], [4.925, 0.256, 5.896], [8.448, 8.217, 10.39], [9.61, 0.079, 6.323], [5.833, 0.377, 8.363], [3.515, 1.962, 11.63], [0.012, 7.313, 9.015], [5.95, 8.423, 5.567], [5.747, 9.278, 8.633], [7.496, 2.824, 9.966], [2.696, 3.285, 12.086], [7.364, 8.308, 6.411], [6.238, 1.143, 12.162], [2.105, 6.207, 7.982], [0.354, 4.243, 12.441], [8.967, 1.576, 6.145], [7.292, 1.563, 13.288], [4.511, 8.769, 7.688], [5.634, 8.772, 10.159], [7.072, 8.589, 7.994], [4.584, 9.181, 6.093], [9.814, 1.615, 13.829], [0.621, 10.252, 12.6], [1.116, 0.447, 8.444], [3.595, 1.679, 16.962], [8.209, 4.13, 6.835], [3.106, 8.949, 5.416], [4.583, 7.359, 16.172], [2.494, 5.954, 12.458], [6.823, 1.512, 10.714], [2.919, 0.496, 11.971], [8.014, 2.541, 7.067], [8.266, 6.064, 8.735], [7.53, 7.244, 13.943], [0.682, 6.831, 7.61], [0.907, 7.991, 6.532], [9.86, 9.467, 14.642], [5.846, 8.548, 11.772], [1.533, 2.036, 8.429], [0.162, 0.242, 14.088], [8.243, 2.182, 8.639], [1.522, 4.918, 10.278], [2.145, 10.183, 7.45], [6.48, 2.259, 6.659], [1.748, 10.001, 11.478], [10.131, 0.107, 7.88], [10.202, 5.732, 6.954], [6.409, 3.911, 9.685], [7.892, 6.78, 6.242], [8.597, 5.654, 7.186], [3.987, 2.076, 7.469], [8.492, 9.428, 6.003], [6.976, 7.607, 12.462], [1.793, 4.607, 11.844], [3.578, 6.522, 10.169], [9.297, 5.851, 11.128], [5.31, 1.259, 7.1], [0.48, 10.253, 5.445], [3.634, 1.952, 10.03], [3.064, 2.584, 8.667], [1.254, 10.417, 9.978], [4.473, 7.824, 12.28], [2.675, 5.5, 9.302], [3.16, 7.202, 11.619], [9.337, 4.437, 11.872], [6.672, 8.816, 17.533], [1.636, 4.73, 18.934], [1.891, 9.375, 22.771], [7.142, 5.599, 20.842], [6.8, 9.633, 19.339], [2.743, 9.306, 16.702], [8.889, 9.375, 22.769], [5.106, 1.823, 20.314], [1.828, 6.22, 20.271], [3.641, 9.048, 24.583], [0.392, 7.657, 20.001], [1.414, 0.16, 18.687], [6.965, 2.851, 20.529], [1.886, 1.402, 22.569], [10.161, 9.406, 19.23], [5.442, 8.494, 20.223], [8.435, 8.306, 19.775], [5.39, 4.123, 22.769], [3.673, 5.624, 20.893], [8.891, 4.126, 22.773], [5.364, 6.625, 20.413], [5.152, 3.526, 18.773], [3.64, 1.356, 24.524], [0.139, 6.608, 24.534], [3.642, 10.487, 23.053], [8.038, 2.9, 15.406], [7.14, 6.606, 24.529], [1.891, 4.126, 22.768], [0.092, 0.035, 20.928], [2.839, 7.227, 18.705], [3.602, 0.392, 20.955], [7.076, 4.275, 18.97], [0.143, 3.797, 24.582], [7.172, 0.288, 21.015], [5.39, 7.902, 24.159], [0.139, 10.489, 23.054], [6.515, 7.065, 16.71], [7.139, 3.797, 24.584], [0.151, 5.348, 21.026], [0.139, 9.05, 24.582], [8.888, 1.403, 22.572], [3.134, 2.612, 19.856], [3.207, 3.541, 18.032], [1.17, 7.14, 15.803], [0.112, 2.513, 20.075], [10.37, 3.731, 18.386], [9.086, 6.554, 20.455], [8.889, 7.903, 24.16], [8.891, 6.654, 22.575], [3.641, 6.606, 24.531], [5.389, 2.651, 24.159], [5.388, 1.402, 22.573], [0.14, 1.356, 24.526], [1.792, 1.241, 20.467], [7.138, 9.048, 24.584], [8.657, 6.728, 16.606], [5.388, 6.65, 22.576], [6.042, 6.201, 18.579], [8.89, 2.651, 24.158], [1.889, 7.904, 24.163], [3.103, 5.211, 16.81], [7.118, 4.744, 16.897], [0.14, 5.241, 23.06], [5.391, 9.373, 22.767], [3.641, 5.24, 23.058], [7.141, 1.355, 24.53], [8.661, 1.677, 20.351], [7.14, 5.238, 23.057], [1.889, 6.654, 22.578], [1.89, 2.651, 24.155], [7.141, 10.489, 23.056], [3.64, 3.797, 24.583], [8.363, 4.849, 15.55], [5.675, 5.425, 8.144], [9.022, 10.387, 10.629], [10.022, 4.464, 16.371], [6.834, 5.926, 14.664], [1.306, 0.683, 15.16], [2.889, 7.152, 16.858], [4.902, 2.011, 12.427], [9.12, 6.746, 14.116], [8.677, 0.239, 18.942], [5.61, 0.686, 18.863], [9.933, 7.882, 15.752], [9.012, 5.29, 18.95], [1.327, 2.57, 17.44], [1.583, 3.808, 15.058], [6.003, 0.168, 15.976], [8.529, 2.855, 18.556], [2.136, 0.547, 16.917], [8.576, 4.033, 13.331], [10.195, 8.919, 17.266]]}, "structure_after_r2SCAN": {"cell_angstrom": [10.5, 10.5, 30.0], "elements": "Si O O O O Si Si O O O Si O Si O O Si Si O Si Si O O O O O O O Si O O Si O O O O O O O Si O Si Si O O Si O Si O O O O Si O O O O Si O O O Si O O Si O O Si O O Si Si Si O O O O Hf O O Hf Hf O O O O O Hf O O O O O Hf O O O Hf O O O O O O Hf O O Hf Hf Hf O O O O O Hf O O Hf Hf Hf O O Hf O O Hf O O O O Hf Hf O O Hf O Hf O Hf Hf O Hf Hf O Ta Tl Tl O O O Ta O O O O Ta O O Tl Tl O Ta O O", "tags": "11111010010010001101010101001101001111001001101010010010000111100101101111211121121112111212112221221111212212122111111222222121212211222212222211111111111111111111", "positions_angstrom": [[8.237, 2.795, 13.873], [5.896, 10.246, 12.29], [1.991, 8.508, 11.532], [7.155, 8.76, 15.122], [8.982, 3.484, 10.574], [1.683, 9.349, 6.139], [9.091, 7.002, 9.836], [3.358, 4.165, 8.734], [4.925, 0.256, 5.896], [8.388, 8.308, 10.291], [9.61, 0.079, 6.323], [5.833, 0.377, 8.363], [3.44, 2.027, 11.648], [0.012, 7.313, 9.015], [5.95, 8.423, 5.567], [5.747, 9.278, 8.633], [7.574, 2.928, 9.943], [2.56, 3.302, 12.112], [7.364, 8.308, 6.411], [6.201, 1.332, 12.27], [2.105, 6.207, 7.982], [0.253, 4.373, 12.44], [8.967, 1.576, 6.145], [7.041, 1.754, 13.566], [4.511, 8.769, 7.688], [5.606, 8.827, 10.166], [7.072, 8.589, 7.994], [4.584, 9.181, 6.093], [9.571, 1.888, 13.715], [0.584, 10.504, 12.696], [1.116, 0.447, 8.444], [2.998, 2.272, 17.183], [8.209, 4.13, 6.835], [3.106, 8.949, 5.416], [3.986, 7.933, 16.313], [2.429, 6.017, 12.454], [6.992, 1.732, 10.922], [2.917, 0.534, 11.993], [8.014, 2.541, 7.067], [8.266, 6.064, 8.735], [7.272, 7.495, 14.101], [0.682, 6.831, 7.61], [0.907, 7.991, 6.532], [9.599, 9.772, 14.622], [5.75, 8.712, 11.797], [1.533, 2.036, 8.429], [-0.077, 0.554, 14.111], [8.243, 2.182, 8.639], [1.516, 4.921, 10.272], [2.145, 10.183, 7.45], [6.48, 2.259, 6.659], [1.672, 10.103, 11.557], [10.131, 0.107, 7.88], [10.202, 5.732, 6.954], [6.414, 3.927, 9.617], [7.892, 6.78, 6.242], [8.597, 5.654, 7.186], [3.987, 2.076, 7.469], [8.492, 9.428, 6.003], [6.886, 7.837, 12.563], [1.716, 4.659, 11.863], [3.497, 6.596, 10.177], [9.285, 6.032, 11.137], [5.31, 1.259, 7.1], [0.48, 10.253, 5.445], [3.6, 1.981, 10.048], [3.064, 2.584, 8.667], [1.223, 10.457, 10.006], [4.38, 7.954, 12.262], [2.675, 5.5, 9.302], [3.067, 7.286, 11.626], [9.292, 4.55, 11.733], [6.033, 9.592, 17.575], [0.998, 5.335, 19.184], [1.148, 9.999, 22.948], [6.396, 6.236, 20.994], [6.116, 10.227, 19.492], [2.166, 9.863, 17.061], [8.147, 9.999, 22.947], [4.424, 2.426, 20.554], [1.137, 6.848, 20.499], [2.899, 9.673, 24.761], [-0.294, 8.249, 20.07], [0.726, 0.721, 18.872], [6.289, 3.45, 20.76], [1.144, 2.026, 22.747], [9.466, 10.018, 19.375], [4.797, 9.061, 20.376], [7.744, 8.92, 19.916], [4.648, 4.747, 22.947], [2.962, 6.2, 21.104], [8.148, 4.751, 22.95], [4.616, 7.2, 20.477], [4.469, 4.151, 19.034], [2.897, 1.98, 24.701], [-0.603, 7.232, 24.711], [2.899, 11.112, 23.23], [7.968, 3.478, 15.295], [6.398, 7.231, 24.706], [1.149, 4.751, 22.945], [-0.65, 0.621, 21.095], [2.415, 7.76, 18.997], [2.9, 0.965, 21.134], [6.43, 4.838, 19.197], [-0.6, 4.421, 24.76], [6.426, 0.882, 21.175], [4.647, 8.527, 24.337], [-0.603, 11.114, 23.231], [5.938, 7.836, 16.868], [6.396, 4.421, 24.762], [-0.563, 5.986, 21.201], [-0.603, 9.675, 24.76], [8.145, 2.027, 22.75], [2.452, 3.2, 20.105], [2.532, 4.131, 18.279], [0.561, 7.695, 16.203], [-0.555, 3.102, 20.383], [9.746, 4.317, 18.729], [8.357, 7.174, 20.638], [8.147, 8.527, 24.337], [8.149, 7.278, 22.753], [2.899, 7.231, 24.709], [4.647, 3.275, 24.336], [4.645, 2.026, 22.75], [-0.603, 1.981, 24.703], [1.104, 1.807, 20.653], [6.396, 9.672, 24.761], [7.995, 7.216, 16.906], [4.645, 7.274, 22.753], [5.491, 6.827, 18.635], [8.148, 3.276, 24.336], [1.147, 8.528, 24.34], [2.49, 5.798, 17.064], [6.53, 4.909, 17.105], [-0.602, 5.866, 23.238], [4.649, 9.997, 22.945], [2.899, 5.865, 23.235], [6.398, 1.98, 24.707], [7.977, 2.239, 20.576], [6.398, 5.863, 23.235], [1.146, 7.278, 22.756], [1.148, 3.276, 24.333], [6.399, 11.114, 23.233], [2.898, 4.422, 24.76], [7.834, 5.326, 15.93], [5.657, 5.47, 8.147], [8.979, 10.437, 10.698], [9.486, 5.068, 16.792], [6.38, 6.333, 14.852], [0.889, 1.1, 15.309], [2.336, 7.756, 17.135], [4.842, 2.186, 12.386], [8.776, 6.873, 14.443], [7.966, 0.84, 19.115], [4.938, 1.329, 19.052], [9.29, 8.408, 15.971], [8.316, 5.847, 19.197], [0.705, 3.116, 17.727], [0.931, 4.69, 15.302], [5.641, 1.755, 16.657], [7.899, 3.409, 18.832], [1.548, 1.12, 17.134], [8.257, 4.124, 12.908], [9.413, 9.577, 17.378]]}, "run_times": ["melt and quench of 2 cells with the learned potential PET-MAD, 64 runs (164 atoms): 2,117 to 5,622 s each on 4 vCPUs (AMD EPYC, Intel Xeon).", "r²SCAN relaxation, 128 runs (164 atoms): 115 to 777 s each on 16 vCPUs (AMD EPYC, Intel Xeon).", "HSE06 single point, 4 runs (164 atoms): 643 to 810 s each on 16 vCPUs (AMD EPYC)."]}